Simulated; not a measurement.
{"formula": "MnGeAs2", "space_group": "I-42d", "property": "relaxed structure and ground state", "method": {"name": "HSEsol", "program": "dft", "in_general": "The crystal is relaxed with density functional theory in a plane-wave PAW code, using HSEsol, a hybrid of PBEsol with a quarter of exact exchange at short range, with spin. DFT starts from a learned potential's guess (PET-MAD or PET-OMat) where that lies near the starting structure, and from the starting structure too where the guess goes far. A few collinear magnetic orders are tried wherever a moment survives, and the relaxation keeps the starting symmetry unless such an order lowers it. All this is at 0 K, for perfectly ordered crystals, without zero-point energy, spin–orbit coupling, a Hubbard U or long-range dispersion forces. Here r²SCAN relaxes each crystal first and searches its magnetic orders. HSEsol then relaxes it again on a coarser k-mesh, and its energy is corrected to the usual mesh by the change that r²SCAN shows between the two. In HSE06, where we tested it, that leaves an error of about 2 meV per atom in an insulator, and up to 20 in a metal. Where both functionals give a crystal no moments and a gap of over 0.15 eV, and r²SCAN shows that the coarser mesh displaces its structure, that is corrected in the same way.", "caveats": ["HSEsol keeps HSE06's screening length, which HSE06's authors chose partly by its agreement with 13 solids' measured band gaps, and this crystal may have been among them."]}, "values": {"volume_Å3_per_atom": 23.23, "density_g_per_cm3": 4.96, "formation_energy_eV_per_atom": -0.223, "band_gap_eV": 1.69, "least_direct_gap_eV": 1.98, "magnetic_order": "antiferromagnetic", "net_spin_moment_μB_per_formula_unit": 0.0, "largest_atomic_spin_moment_μB": 4.26}, "structure": {"cell": {"a": 5.818, "c": 10.98}, "sites": [["Mn", "4a", 0, 0, 0], ["Ge", "4b", 0, 0, 0.5], ["As", "8d", 0.267, 0.25, 0.125]], "relaxed_in": "HSEsol", "starting_structure": "a calculated one from the Alexandria database", "before_relaxation": {"space_group": "I-42d", "cell": {"a": 5.791, "c": 11.388}, "sites": [["Mn", "4a", 0, 0, 0], ["Ge", "4b", 0, 0, 0.5], ["As", "8d", 0.2445, 0.25, 0.125]]}}, "notes_on_the_results": {"notes": ["Relaxed MnGeAs₂: space group I-42d, 8 atoms in the primitive cell, 23.23 Å³ per atom, 4.96 g/cm³", "Neighbours: Mn has 4 As at 2.53 Å [MnAs₄ tetrahedron, angles 107 to 114°]. Ge has 4 As at 2.42 Å [GeAs₄ tetrahedron]. As has 2 Ge at 2.42 Å and 2 Mn at 2.53 Å. The shortest Mn–Mn distance is 4.00 Å, Mn–Ge 4.00 Å and Ge–Ge 4.00 Å.", "Formation energy: −0.223 eV per atom, from antiferromagnetic δ-Mn (space group Im-3m, not its usual form), Ge (space group Fd-3m) and black As (space group Cmce; HSEsol puts this form 19 meV per atom lower than grey As).", "Magnetism: antiferromagnetic, with no net moment. Spins are opposed in all of the Mn–Mn pairs at 4.00 Å. The spins form alternating (001) layers, 2.7 Å apart. The moments within atomic spheres, whose radii are about 0.4 of each atom's shortest bond and so grow with it, are Mn ±4.26 μB. r²SCAN searched the magnetic orders from six collinear starts, and its best with opposed spins was then relaxed in HSEsol, as were parallel spins. In HSEsol it lies 92 meV per Mn below them. On HSEsol's own k-mesh, which can miss the band edges, the parallel state's gap is 0.28 eV, against this one's 1.69. In r²SCAN itself, the best order with opposed spins lies 127 meV per Mn below parallel spins. The parallel state has little or no gap there.", "r²SCAN had relaxed the crystal to 23.45 Å³ per atom.", "Band gap (HSEsol): 1.69 eV, indirect, from Γ to the zone-boundary point k = (0, 0, 1). The least direct gap is 1.98 eV, at Γ. On this structure r²SCAN's gap is 1.15 eV, and its least direct gap is 1.50 eV. Here k is in the reciprocal axes of the conventional cell."]}, "run_times": {"this_calculation": ["The learned potential PET-OMat, first guess at the structure, which DFT may not use (8 atoms): 14 s on 4 vCPUs (AMD EPYC).", "r²SCAN single point, 11 runs (8 atoms, spin-polarised): from 7 s (75 k-points) to 30 s (432 k-points) on 4 vCPUs (AMD EPYC), summing to 2.9 min.", "r²SCAN single point, 4 runs (16 atoms, spin-polarised, light settings): from 7 s (100 k-points) to 20 s (108 k-points) on 16 vCPUs (AMD EPYC), summing to 49 s.", "r²SCAN relaxation, 2 runs (8 atoms, spin-polarised, 5 steps): 6 s (75 k-points) and 10 s (200 k-points) on 16 vCPUs (AMD EPYC).", "HSEsol single point, 4 runs (8 atoms, 32 k-points, spin-polarised): 48 to 81 s each on 16 vCPUs (AMD EPYC), summing to 4.5 min.", "HSEsol relaxation, 2 runs (8 atoms, 32 k-points, spin-polarised, 4 steps): 3.6 min each on 16 vCPUs.", "r²SCAN single point with band energies, 2 runs (8 atoms, 200 k-points, spin-polarised): 28 s (bands at 49 k-points) and 30 s (bands at 39 k-points) on 16 vCPUs (Intel Xeon).", "r²SCAN single point with band energies, 4 runs (8 atoms, 200 k-points, spin-polarised): from 16 s (bands at 10 k-points) to 23 s (bands at 33 k-points) on 4 vCPUs (AMD EPYC), summing to 76 s.", "HSEsol single point with band energies (8 atoms, 75 k-points, bands at 5 k-points, spin-polarised): 2.9 min on 16 vCPUs (Intel Xeon).", "Together these used 4.7 vCPU-hours."]}}